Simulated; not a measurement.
{"material": "amorphous Y₀.₉Al₀.₁O₁.₅ on GaN", "family": "amorphous insulators on GaN and silicon carbide", "design": {"channel": "GaN", "host": "Y", "guest": "Al", "share": 0.1, "nitrogen": 0}, "what": "one periodic stack of amorphous Y₀.₉Al₀.₁O₁.₅ and GaN(0001), with two interfaces", "formula": "Al4Ga120Y38H18N120O72", "method": "Quenched from the melt with the learned potential PET-MAD, and partly relaxed in r²SCAN with the channel's inner planes held. The barriers use this stack's line-up, HSE06 edges for the channel, and dielectric-dependent PBE0 edges for the vibrating glass. The channel is two mirrored halves, whose backs are capped with hydrogen and face each other across a gap.", "check_against_measurements": {"summary": "Barriers for holes were compared with 18 photoemission values from three groups, mostly of simple oxides on GaN. A change of insulator within one group's values was 0.63 eV off, against 1.03 eV for predicting no change, but among the metal oxides alone it was hardly better than predicting no change. Barriers for electrons failed the same check (1.6 eV off, no better than no change), and oxynitrides, the interface's own dipole and the other properties are unchecked.", "properties": {"barrier for holes": {"bar": "missed, with an error in a change of 0.63 eV, where 0.5 was allowed and predicting no change gives 1.03", "least_change_taken_as_resolved": "0.65 eV"}}, "failed": {"barrier for electrons": "an error in a change of 1.63 eV, against a bar of 0.50 and 1.60 for predicting no change"}}, "known_limit": "Against 12 measured cases on GaN and SiC, ten of this method's conduction edges were within about 0.8 eV, as often high as low. MgO's was about 3 eV too low, and that of an oxide of Al and Ti 1.5 eV too high. So a change in the barrier for electrons between insulators was no better than predicting none.", "caveats": ["By our own rule, a cell is partly crystallised if its cations' strongest Bragg peak is over half a perfect crystal's. Glassy ones have 0.15 to 0.4 of it, and some lie between.", "The hybrid's gaps of these glasses can miss those of real films by about 2 eV either way. Silica's is 9.9 eV against a measured 8.9 (Afanas'ev and Stesmans, 2000), and MgO's barriers on GaN are 2.3 eV for holes and 0.1 for electrons, against a measured 1.2 and 2.8 (Supardan and colleagues, 2019)."], "quench_ps": 13.8, "partly_crystallised": false, "strongest_bragg_peak_of_the_cations": 0.29, "barriers_ev": {"electrons": 1.348, "holes": 1.34}, "r2scan_gap_at_one_k_point_ev": 2.383, "largest_force_left_ev_angstrom": 0.033, "structure_from_learned_potential": {"lattice_angstrom": [[9.567, 5.524, 0.0], [-9.567, 5.524, 0.0], [0.0, 0.0, 46.024]], "sites_fractional": [["Ga", 0.0117, 0.4973, 0.6116], ["Ga", 0.1589, 0.8234, 0.6103], ["Ga", 0.005, 0.0003, 0.6099], ["Ga", 0.1751, 0.3312, 0.611], ["Ga", 0.3401, 0.6757, 0.6105], ["Ga", 0.3394, 0.1603, 0.611], ["Ga", 0.502, 0.4953, 0.6097], ["Ga", 0.6699, 0.8311, 0.6061], ["Ga", 0.5119, 0.0024, 0.606], ["Ga", 0.6792, 0.336, 0.6073], ["Ga", 0.834, 0.6635, 0.6104], ["Ga", 0.8403, 0.1631, 0.6093], ["N", 0.1702, 0.6654, 0.5955], ["N", 0.334, 0.9919, 0.5968], ["N", 0.1749, 0.1647, 0.5964], ["N", 0.3375, 0.5037, 0.597], ["N", 0.5048, 0.8333, 0.594], ["N", 0.5042, 0.3279, 0.5961], ["N", 0.6681, 0.6613, 0.595], ["N", 0.8398, 0.9999, 0.5947], ["N", 0.6781, 0.1687, 0.5939], ["N", 0.8461, 0.5034, 0.5958], ["N", 0.9993, 0.8322, 0.5961], ["N", 0.0065, 0.3294, 0.5969], ["Ga", 0.167, 0.6664, 0.5535], ["Ga", 0.3323, 0.9986, 0.5536], ["Ga", 0.1677, 0.1665, 0.5537], ["Ga", 0.3337, 0.5008, 0.554], ["Ga", 0.4996, 0.8324, 0.5522], ["Ga", 0.5, 0.3323, 0.5534], ["Ga", 0.6668, 0.665, 0.5529], ["Ga", 0.8346, 0.0007, 0.5527], ["Ga", 0.6687, 0.1673, 0.5522], ["Ga", 0.8362, 0.5014, 0.5535], ["Ga", 0.9996, 0.833, 0.5535], ["Ga", 0.001, 0.3333, 0.5539], ["N", 0.0, 0.5, 0.5393], ["N", 0.1667, 0.8333, 0.5393], ["N", 0.0, 0.0, 0.5393], ["N", 0.1667, 0.3333, 0.5393], ["N", 0.3333, 0.6667, 0.5393], ["N", 0.3333, 0.1667, 0.5393], ["N", 0.5, 0.5, 0.5393], ["N", 0.6667, 0.8333, 0.5393], ["N", 0.5, 0.0, 0.5393], ["N", 0.6667, 0.3333, 0.5393], ["N", 0.8333, 0.6667, 0.5393], ["N", 0.8333, 0.1667, 0.5393], ["Ga", 0.0, 0.5, 0.4968], ["Ga", 0.1667, 0.8333, 0.4968], ["Ga", 0.0, 0.0, 0.4968], ["Ga", 0.1667, 0.3333, 0.4968], ["Ga", 0.3333, 0.6667, 0.4968], ["Ga", 0.3333, 0.1667, 0.4968], ["Ga", 0.5, 0.5, 0.4968], ["Ga", 0.6667, 0.8333, 0.4968], ["Ga", 0.5, 0.0, 0.4968], ["Ga", 0.6667, 0.3333, 0.4968], ["Ga", 0.8333, 0.6667, 0.4968], ["Ga", 0.8333, 0.1667, 0.4968], ["N", 0.1667, 0.6667, 0.4829], ["N", 0.3333, 1.0, 0.4829], ["N", 0.1667, 0.1667, 0.4829], ["N", 0.3333, 0.5, 0.4829], ["N", 0.5, 0.8333, 0.4829], ["N", 0.5, 0.3333, 0.4829], ["N", 0.6667, 0.6667, 0.4829], ["N", 0.8333, 1.0, 0.4829], ["N", 0.6667, 0.1667, 0.4829], ["N", 0.8333, 0.5, 0.4829], ["N", 0.0, 0.8333, 0.4829], ["N", 1.0, 0.3333, 0.4829], ["Ga", 0.1667, 0.6667, 0.4403], ["Ga", 0.3333, 1.0, 0.4403], ["Ga", 0.1667, 0.1667, 0.4403], ["Ga", 0.3333, 0.5, 0.4403], ["Ga", 0.5, 0.8333, 0.4403], ["Ga", 0.5, 0.3333, 0.4403], ["Ga", 0.6667, 0.6667, 0.4403], ["Ga", 0.8333, 1.0, 0.4403], ["Ga", 0.6667, 0.1667, 0.4403], ["Ga", 0.8333, 0.5, 0.4403], ["Ga", 0.0, 0.8333, 0.4403], ["Ga", 1.0, 0.3333, 0.4403], ["N", 0.0, 0.5, 0.4264], ["N", 0.1667, 0.8333, 0.4264], ["N", 0.0, 0.0, 0.4264], ["N", 0.1667, 0.3333, 0.4264], ["N", 0.3333, 0.6667, 0.4264], ["N", 0.3333, 0.1667, 0.4264], ["N", 0.5, 0.5, 0.4264], ["N", 0.6667, 0.8333, 0.4264], ["N", 0.5, 0.0, 0.4264], ["N", 0.6667, 0.3333, 0.4264], ["N", 0.8333, 0.6667, 0.4264], ["N", 0.8333, 0.1667, 0.4264], ["Ga", 0.0, 0.5, 0.3839], ["Ga", 0.1667, 0.8333, 0.3839], ["Ga", 0.0, 0.0, 0.3839], ["Ga", 0.1667, 0.3333, 0.3839], ["Ga", 0.3333, 0.6667, 0.3839], ["Ga", 0.3333, 0.1667, 0.3839], ["Ga", 0.5, 0.5, 0.3839], ["Ga", 0.6667, 0.8333, 0.3839], ["Ga", 0.5, 0.0, 0.3839], ["Ga", 0.6667, 0.3333, 0.3839], ["Ga", 0.8333, 0.6667, 0.3839], ["Ga", 0.8333, 0.1667, 0.3839], ["N", 0.1667, 0.6667, 0.37], ["N", 0.3333, 1.0, 0.37], ["N", 0.1667, 0.1667, 0.37], ["N", 0.3333, 0.5, 0.37], ["N", 0.5, 0.8333, 0.37], ["N", 0.5, 0.3333, 0.37], ["N", 0.6667, 0.6667, 0.37], ["N", 0.8333, 1.0, 0.37], ["N", 0.6667, 0.1667, 0.37], ["N", 0.8333, 0.5, 0.37], ["N", 0.0, 0.8333, 0.37], ["N", 1.0, 0.3333, 0.37], ["H", 0.3333, 1.0, 0.3478], ["H", 0.1667, 0.1667, 0.3478], ["H", 0.3333, 0.5, 0.3478], ["H", 0.5, 0.8333, 0.3478], ["H", 0.6667, 0.6667, 0.3478], ["H", 0.6667, 0.1667, 0.3478], ["H", 0.8333, 0.5, 0.3478], ["H", 0.0, 0.8333, 0.3478], ["H", 1.0, 0.3333, 0.3478], ["Ga", 0.9965, 0.5081, 0.0005], ["Ga", 0.1726, 0.835, 0.0008], ["Ga", 0.0, 0.9895, 0.9994], ["Ga", 0.1602, 0.3319, 0.0001], ["Ga", 0.3288, 0.6647, 0.9996], ["Ga", 0.3333, 0.1688, 0.9983], ["Ga", 0.4983, 0.5022, 0.9972], ["Ga", 0.6682, 0.8357, 0.0082], ["Ga", 0.5047, 0.0052, 0.997], ["Ga", 0.6655, 0.3342, 0.9986], ["Ga", 0.8283, 0.6619, 0.9997], ["Ga", 0.8351, 0.1728, 0.0032], ["N", 0.1685, 0.6688, 0.0151], ["N", 0.3391, 0.0054, 0.0133], ["N", 0.1631, 0.1635, 0.0129], ["N", 0.3319, 0.4985, 0.0131], ["N", 0.4992, 0.8355, 0.0128], ["N", 0.4988, 0.3367, 0.0126], ["N", 0.6628, 0.6657, 0.0141], ["N", 0.8371, 0.0018, 0.0146], ["N", 0.6644, 0.1676, 0.0142], ["N", 0.827, 0.4979, 0.0149], ["N", 0.9992, 0.8259, 0.0143], ["N", 0.0013, 0.3415, 0.015], ["Ga", 0.1666, 0.6668, 0.0568], ["Ga", 0.3347, 0.0014, 0.0558], ["Ga", 0.1671, 0.1664, 0.0557], ["Ga", 0.3336, 0.4997, 0.0557], ["Ga", 0.4976, 0.834, 0.0567], ["Ga", 0.5001, 0.3338, 0.0553], ["Ga", 0.666, 0.6639, 0.0571], ["Ga", 0.8362, 0.002, 0.0575], ["Ga", 0.6653, 0.1671, 0.0563], ["Ga", 0.8325, 0.4992, 0.0565], ["Ga", 0.0001, 0.8321, 0.0563], ["Ga", 0.0013, 0.3357, 0.0569], ["N", 0.0, 0.5, 0.0703], ["N", 0.1667, 0.8333, 0.0703], ["N", 0.0, 0.0, 0.0703], ["N", 0.1667, 0.3333, 0.0703], ["N", 0.3333, 0.6667, 0.0703], ["N", 0.3333, 0.1667, 0.0703], ["N", 0.5, 0.5, 0.0703], ["N", 0.6667, 0.8333, 0.0703], ["N", 0.5, 0.0, 0.0703], ["N", 0.6667, 0.3333, 0.0703], ["N", 0.8333, 0.6667, 0.0703], ["N", 0.8333, 0.1667, 0.0703], ["Ga", 0.0, 0.5, 0.1129], ["Ga", 0.1667, 0.8333, 0.1129], ["Ga", 0.0, 0.0, 0.1129], ["Ga", 0.1667, 0.3333, 0.1129], ["Ga", 0.3333, 0.6667, 0.1129], ["Ga", 0.3333, 0.1667, 0.1129], ["Ga", 0.5, 0.5, 0.1129], ["Ga", 0.6667, 0.8333, 0.1129], ["Ga", 0.5, 0.0, 0.1129], ["Ga", 0.6667, 0.3333, 0.1129], ["Ga", 0.8333, 0.6667, 0.1129], ["Ga", 0.8333, 0.1667, 0.1129], ["N", 0.1667, 0.6667, 0.1268], ["N", 0.3333, 1.0, 0.1268], ["N", 0.1667, 0.1667, 0.1268], ["N", 0.3333, 0.5, 0.1268], ["N", 0.5, 0.8333, 0.1268], ["N", 0.5, 0.3333, 0.1268], ["N", 0.6667, 0.6667, 0.1268], ["N", 0.8333, 1.0, 0.1268], ["N", 0.6667, 0.1667, 0.1268], ["N", 0.8333, 0.5, 0.1268], ["N", 0.0, 0.8333, 0.1268], ["N", 1.0, 0.3333, 0.1268], ["Ga", 0.1667, 0.6667, 0.1693], ["Ga", 0.3333, 1.0, 0.1693], ["Ga", 0.1667, 0.1667, 0.1693], ["Ga", 0.3333, 0.5, 0.1693], ["Ga", 0.5, 0.8333, 0.1693], ["Ga", 0.5, 0.3333, 0.1693], ["Ga", 0.6667, 0.6667, 0.1693], ["Ga", 0.8333, 1.0, 0.1693], ["Ga", 0.6667, 0.1667, 0.1693], ["Ga", 0.8333, 0.5, 0.1693], ["Ga", 0.0, 0.8333, 0.1693], ["Ga", 1.0, 0.3333, 0.1693], ["N", 0.0, 0.5, 0.1832], ["N", 0.1667, 0.8333, 0.1832], ["N", 0.0, 0.0, 0.1832], ["N", 0.1667, 0.3333, 0.1832], ["N", 0.3333, 0.6667, 0.1832], ["N", 0.3333, 0.1667, 0.1832], ["N", 0.5, 0.5, 0.1832], ["N", 0.6667, 0.8333, 0.1832], ["N", 0.5, 0.0, 0.1832], ["N", 0.6667, 0.3333, 0.1832], ["N", 0.8333, 0.6667, 0.1832], ["N", 0.8333, 0.1667, 0.1832], ["Ga", 0.0, 0.5, 0.2257], ["Ga", 0.1667, 0.8333, 0.2257], ["Ga", 0.0, 0.0, 0.2257], ["Ga", 0.1667, 0.3333, 0.2257], ["Ga", 0.3333, 0.6667, 0.2257], ["Ga", 0.3333, 0.1667, 0.2257], ["Ga", 0.5, 0.5, 0.2257], ["Ga", 0.6667, 0.8333, 0.2257], ["Ga", 0.5, 0.0, 0.2257], ["Ga", 0.6667, 0.3333, 0.2257], ["Ga", 0.8333, 0.6667, 0.2257], ["Ga", 0.8333, 0.1667, 0.2257], ["N", 0.1667, 0.6667, 0.2396], ["N", 0.3333, 1.0, 0.2396], ["N", 0.1667, 0.1667, 0.2396], ["N", 0.3333, 0.5, 0.2396], ["N", 0.5, 0.8333, 0.2396], ["N", 0.5, 0.3333, 0.2396], ["N", 0.6667, 0.6667, 0.2396], ["N", 0.8333, 1.0, 0.2396], ["N", 0.6667, 0.1667, 0.2396], ["N", 0.8333, 0.5, 0.2396], ["N", 0.0, 0.8333, 0.2396], ["N", 1.0, 0.3333, 0.2396], ["H", 0.3333, 1.0, 0.2618], ["H", 0.1667, 0.1667, 0.2618], ["H", 0.3333, 0.5, 0.2618], ["H", 0.5, 0.8333, 0.2618], ["H", 0.6667, 0.6667, 0.2618], ["H", 0.6667, 0.1667, 0.2618], ["H", 0.8333, 0.5, 0.2618], ["H", 0.0, 0.8333, 0.2618], ["H", 1.0, 0.3333, 0.2618], ["O", 0.3214, 0.6607, 0.9602], ["O", 0.3136, 0.5251, 0.9093], ["Y", 0.4053, 0.5135, 0.8694], ["Al", 0.8296, 0.9793, 0.6633], ["O", 0.6017, 0.1514, 0.8254], ["O", 0.1134, 0.1226, 0.7911], ["Y", 0.1689, 0.198, 0.7451], ["Y", 0.4919, 0.9556, 0.8009], ["Y", 0.1229, 0.5038, 0.935], ["Y", 0.186, 0.1601, 0.6776], ["Y", 0.9527, 0.1026, 0.9381], ["O", 0.1018, 0.6424, 0.9032], ["Y", 0.5967, 0.6928, 0.7995], ["O", 0.7079, 0.3281, 0.6466], ["O", 0.9986, 0.6869, 0.8492], ["O", 0.7549, 0.0321, 0.9106], ["O", 0.7982, 0.647, 0.9607], ["O", 0.6644, 0.3309, 0.9587], ["O", 0.195, 0.856, 0.9613], ["O", 0.3765, 0.3386, 0.7715], ["O", 0.1993, 0.3136, 0.8539], ["Y", 0.9989, 0.7436, 0.9377], ["O", 0.9687, 0.3829, 0.8435], ["O", 0.4266, 0.8413, 0.8948], ["Al", 0.1041, 0.4472, 0.7337], ["Y", 0.8203, 0.4892, 0.7422], ["Y", 0.8241, 0.3071, 0.8069], ["O", 0.14, 0.3222, 0.9598], ["O", 0.0494, 0.5022, 0.6511], ["O", 0.936, 0.089, 0.7392], ["O", 0.9667, 0.7036, 0.7194], ["O", 0.1346, 0.8058, 0.6511], ["O", 0.3356, 0.1763, 0.9576], ["Y", 0.9082, 0.8734, 0.734], ["Y", 0.2257, 0.1334, 0.8729], ["Y", 0.5294, 0.1168, 0.7358], ["O", 0.5116, 0.4829, 0.6493], ["O", 0.3499, 0.7162, 0.6501], ["O", 0.8365, 0.6335, 0.9014], ["Y", 0.5396, 0.3294, 0.6754], ["Y", 0.5375, 0.3108, 0.7946], ["Al", 0.6889, 0.1729, 0.6617], ["O", 0.465, 0.6181, 0.7009], ["O", 0.7905, 0.7598, 0.8285], ["O", 0.7759, 0.8707, 0.7723], ["O", 0.3725, 0.5629, 0.8222], ["O", 0.6701, 0.508, 0.7073], ["O", 0.8237, 0.6483, 0.6504], ["Y", 0.9932, 0.2395, 0.873], ["Y", 0.5527, 0.2546, 0.8621], ["O", 0.3685, 0.9189, 0.7129], ["O", 0.375, 0.2291, 0.8304], ["Y", 0.9095, 0.8108, 0.8707], ["O", 0.7974, 0.8812, 0.6959], ["O", 0.5984, 0.8661, 0.8232], ["O", 0.4473, 0.3616, 0.8927], ["O", 0.9964, 0.0195, 0.6504], ["Y", 0.211, 0.9921, 0.8053], ["Y", 0.6617, 0.4857, 0.9296], ["O", 0.382, 0.0684, 0.8851], ["Y", 0.1721, 0.823, 0.7398], ["O", 0.6092, 0.9829, 0.7524], ["O", 0.8456, 0.1794, 0.9643], ["O", 0.0431, 0.8308, 0.778], ["Y", 0.1923, 0.6139, 0.7998], ["Y", 0.2443, 0.3399, 0.8072], ["Y", 0.9056, 0.9865, 0.8131], ["O", 0.1715, 0.353, 0.7133], ["O", 0.3784, 0.2727, 0.7096], ["O", 0.2097, 0.6214, 0.7166], ["O", 0.8209, 0.1335, 0.6524], ["Y", 0.4355, 0.7603, 0.7315], ["Y", 0.2491, 0.5171, 0.6756], ["Y", 0.9688, 0.6141, 0.675], ["O", 0.6774, 0.5441, 0.7757], ["O", 0.7174, 0.4284, 0.8302], ["O", 0.3434, 0.14, 0.6522], ["Y", 0.9099, 0.4963, 0.8782], ["O", 0.9768, 0.9499, 0.9604], ["O", 0.6876, 0.8411, 0.6453], ["O", 0.6816, 0.2876, 0.7649], ["O", 0.5939, 0.709, 0.887], ["O", 0.5204, 0.0137, 0.9563], ["O", 0.1105, 0.9065, 0.9002], ["O", 0.1506, 0.4277, 0.7712], ["O", 0.6991, 0.335, 0.8976], ["Y", 0.3451, 0.0119, 0.9339], ["O", 0.3069, 0.7742, 0.7694], ["O", 0.8367, 0.1281, 0.7933], ["O", 0.1984, 0.3277, 0.6506], ["O", 0.4804, 0.6442, 0.7607], ["O", 0.0834, 0.9751, 0.8425], ["Y", 0.8747, 0.6395, 0.8084], ["O", 0.9975, 0.5534, 0.9622], ["Y", 0.4761, 0.7314, 0.9271], ["Y", 0.7204, 0.1984, 0.9316], ["Y", 0.2311, 0.8211, 0.8735], ["O", 0.9653, 0.5283, 0.7849], ["O", 0.6238, 0.1927, 0.6947], ["Y", 0.6398, 0.9105, 0.8703], ["Y", 0.346, 0.9074, 0.6664], ["O", 0.3946, 0.0747, 0.7753], ["O", 0.9474, 0.3383, 0.9087], ["O", 0.943, 0.4218, 0.7213], ["O", 0.542, 0.0294, 0.6456], ["O", 0.8689, 0.0211, 0.8582], ["O", 0.1205, 0.1882, 0.9062], ["Al", 0.7867, 0.0333, 0.7607], ["Y", 0.4919, 0.4847, 0.7356], ["O", 0.1305, 0.008, 0.721], ["Y", 0.6559, 0.6708, 0.6743], ["Y", 0.3123, 0.3384, 0.9337], ["O", 0.289, 0.8447, 0.826], ["O", 0.4973, 0.5107, 0.9563]]}, "structure_after_r2scan": {"lattice_angstrom": [[9.567, 5.524, 0.0], [-9.567, 5.524, 0.0], [0.0, 0.0, 46.024]], "sites_fractional": [["Ga", 0.0099, 0.4978, 0.6116], ["Ga", 0.1561, 0.8226, 0.6102], ["Ga", 0.0034, 0.0007, 0.6103], ["Ga", 0.173, 0.3305, 0.611], ["Ga", 0.3388, 0.6775, 0.6098], ["Ga", 0.3373, 0.1606, 0.6111], ["Ga", 0.5004, 0.4973, 0.61], ["Ga", 0.6696, 0.8313, 0.6059], ["Ga", 0.5111, 0.0025, 0.606], ["Ga", 0.6779, 0.3362, 0.6073], ["Ga", 0.8327, 0.6625, 0.6117], ["Ga", 0.8385, 0.164, 0.6094], ["N", 0.1682, 0.6657, 0.5951], ["N", 0.3327, 0.992, 0.597], ["N", 0.173, 0.1643, 0.5964], ["N", 0.3356, 0.5039, 0.5969], ["N", 0.5052, 0.8344, 0.5937], ["N", 0.503, 0.3292, 0.5965], ["N", 0.6679, 0.6612, 0.5953], ["N", 0.8393, 0.0013, 0.5948], ["N", 0.677, 0.1693, 0.5938], ["N", 0.8447, 0.5037, 0.5959], ["N", 0.9965, 0.8319, 0.5965], ["N", 0.0051, 0.3295, 0.5968], ["Ga", 0.1665, 0.6664, 0.5534], ["Ga", 0.3321, 0.9986, 0.5538], ["Ga", 0.1674, 0.1664, 0.5538], ["Ga", 0.3335, 0.5009, 0.5541], ["Ga", 0.4998, 0.8326, 0.5521], ["Ga", 0.4998, 0.3325, 0.5537], ["Ga", 0.6672, 0.665, 0.5532], ["Ga", 0.8349, 0.0011, 0.5528], ["Ga", 0.6687, 0.1674, 0.5522], ["Ga", 0.8362, 0.5019, 0.5537], ["Ga", 0.9989, 0.833, 0.5538], ["Ga", 0.0008, 0.3333, 0.5539], ["N", 0.0, 0.5, 0.5393], ["N", 0.1667, 0.8333, 0.5393], ["N", 0.0, 0.0, 0.5393], ["N", 0.1667, 0.3333, 0.5393], ["N", 0.3333, 0.6667, 0.5393], ["N", 0.3333, 0.1667, 0.5393], ["N", 0.5, 0.5, 0.5393], ["N", 0.6667, 0.8333, 0.5393], ["N", 0.5, 0.0, 0.5393], ["N", 0.6667, 0.3333, 0.5393], ["N", 0.8333, 0.6667, 0.5393], ["N", 0.8333, 0.1667, 0.5393], ["Ga", 0.0, 0.5, 0.4968], ["Ga", 0.1667, 0.8333, 0.4968], ["Ga", 0.0, 0.0, 0.4968], ["Ga", 0.1667, 0.3333, 0.4968], ["Ga", 0.3333, 0.6667, 0.4968], ["Ga", 0.3333, 0.1667, 0.4968], ["Ga", 0.5, 0.5, 0.4968], ["Ga", 0.6667, 0.8333, 0.4968], ["Ga", 0.5, 0.0, 0.4968], ["Ga", 0.6667, 0.3333, 0.4968], ["Ga", 0.8333, 0.6667, 0.4968], ["Ga", 0.8333, 0.1667, 0.4968], ["N", 0.1667, 0.6667, 0.4829], ["N", 0.3333, 1.0, 0.4829], ["N", 0.1667, 0.1667, 0.4829], ["N", 0.3333, 0.5, 0.4829], ["N", 0.5, 0.8333, 0.4829], ["N", 0.5, 0.3333, 0.4829], ["N", 0.6667, 0.6667, 0.4829], ["N", 0.8333, 1.0, 0.4829], ["N", 0.6667, 0.1667, 0.4829], ["N", 0.8333, 0.5, 0.4829], ["N", 0.0, 0.8333, 0.4829], ["N", 1.0, 0.3333, 0.4829], ["Ga", 0.1667, 0.6667, 0.4403], ["Ga", 0.3333, 1.0, 0.4403], ["Ga", 0.1667, 0.1667, 0.4403], ["Ga", 0.3333, 0.5, 0.4403], ["Ga", 0.5, 0.8333, 0.4403], ["Ga", 0.5, 0.3333, 0.4403], ["Ga", 0.6667, 0.6667, 0.4403], ["Ga", 0.8333, 1.0, 0.4403], ["Ga", 0.6667, 0.1667, 0.4403], ["Ga", 0.8333, 0.5, 0.4403], ["Ga", 0.0, 0.8333, 0.4403], ["Ga", 1.0, 0.3333, 0.4403], ["N", 0.0, 0.5, 0.4264], ["N", 0.1667, 0.8333, 0.4264], ["N", 0.0, 0.0, 0.4264], ["N", 0.1667, 0.3333, 0.4264], ["N", 0.3333, 0.6667, 0.4264], ["N", 0.3333, 0.1667, 0.4264], ["N", 0.5, 0.5, 0.4264], ["N", 0.6667, 0.8333, 0.4264], ["N", 0.5, 0.0, 0.4264], ["N", 0.6667, 0.3333, 0.4264], ["N", 0.8333, 0.6667, 0.4264], ["N", 0.8333, 0.1667, 0.4264], ["Ga", 0.0, 0.5, 0.3839], ["Ga", 0.1667, 0.8333, 0.3839], ["Ga", 0.0, 0.0, 0.3839], ["Ga", 0.1667, 0.3333, 0.3839], ["Ga", 0.3333, 0.6667, 0.3839], ["Ga", 0.3333, 0.1667, 0.3839], ["Ga", 0.5, 0.5, 0.3839], ["Ga", 0.6667, 0.8333, 0.3839], ["Ga", 0.5, 0.0, 0.3839], ["Ga", 0.6667, 0.3333, 0.3839], ["Ga", 0.8333, 0.6667, 0.3839], ["Ga", 0.8333, 0.1667, 0.3839], ["N", 0.1667, 0.6667, 0.37], ["N", 0.3333, 1.0, 0.37], ["N", 0.1667, 0.1667, 0.37], ["N", 0.3333, 0.5, 0.37], ["N", 0.5, 0.8333, 0.37], ["N", 0.5, 0.3333, 0.37], ["N", 0.6667, 0.6667, 0.37], ["N", 0.8333, 1.0, 0.37], ["N", 0.6667, 0.1667, 0.37], ["N", 0.8333, 0.5, 0.37], ["N", 0.0, 0.8333, 0.37], ["N", 1.0, 0.3333, 0.37], ["H", 0.3333, 1.0, 0.3478], ["H", 0.1667, 0.1667, 0.3478], ["H", 0.3333, 0.5, 0.3478], ["H", 0.5, 0.8333, 0.3478], ["H", 0.6667, 0.6667, 0.3478], ["H", 0.6667, 0.1667, 0.3478], ["H", 0.8333, 0.5, 0.3478], ["H", 0.0, 0.8333, 0.3478], ["H", 1.0, 0.3333, 0.3478], ["Ga", 0.993, 0.5102, 0.0007], ["Ga", 0.1688, 0.8354, 0.9996], ["Ga", 0.9961, 0.9903, 0.9994], ["Ga", 0.1559, 0.3331, 0.0], ["Ga", 0.3248, 0.6646, 0.9998], ["Ga", 0.3302, 0.1701, 0.9972], ["Ga", 0.4935, 0.5018, 0.9978], ["Ga", 0.6659, 0.836, 0.0081], ["Ga", 0.5009, 0.0053, 0.9968], ["Ga", 0.6618, 0.3351, 0.9994], ["Ga", 0.8243, 0.6618, 0.0], ["Ga", 0.8307, 0.1738, 0.0032], ["N", 0.1656, 0.6709, 0.0151], ["N", 0.3353, 0.0059, 0.0126], ["N", 0.1606, 0.1647, 0.0125], ["N", 0.3276, 0.4987, 0.0134], ["N", 0.4967, 0.8359, 0.0126], ["N", 0.4944, 0.3363, 0.0128], ["N", 0.659, 0.6657, 0.0145], ["N", 0.8343, 0.0032, 0.0146], ["N", 0.6601, 0.1675, 0.0143], ["N", 0.8236, 0.4985, 0.0153], ["N", 0.9965, 0.8269, 0.0139], ["N", 0.997, 0.3424, 0.0149], ["Ga", 0.1661, 0.6673, 0.0566], ["Ga", 0.3339, 0.0015, 0.0553], ["Ga", 0.1668, 0.1666, 0.0554], ["Ga", 0.3329, 0.4996, 0.0558], ["Ga", 0.4971, 0.8341, 0.0565], ["Ga", 0.499, 0.3334, 0.0554], ["Ga", 0.6656, 0.6639, 0.0571], ["Ga", 0.8359, 0.0021, 0.0574], ["Ga", 0.6645, 0.1669, 0.0563], ["Ga", 0.832, 0.4992, 0.0567], ["Ga", 1.0, 0.832, 0.0561], ["Ga", 0.0008, 0.3359, 0.0567], ["N", 0.0, 0.5, 0.0703], ["N", 0.1667, 0.8333, 0.0703], ["N", 0.0, 0.0, 0.0703], ["N", 0.1667, 0.3333, 0.0703], ["N", 0.3333, 0.6667, 0.0703], ["N", 0.3333, 0.1667, 0.0703], ["N", 0.5, 0.5, 0.0703], ["N", 0.6667, 0.8333, 0.0703], ["N", 0.5, 0.0, 0.0703], ["N", 0.6667, 0.3333, 0.0703], ["N", 0.8333, 0.6667, 0.0703], ["N", 0.8333, 0.1667, 0.0703], ["Ga", 0.0, 0.5, 0.1129], ["Ga", 0.1667, 0.8333, 0.1129], ["Ga", 0.0, 0.0, 0.1129], ["Ga", 0.1667, 0.3333, 0.1129], ["Ga", 0.3333, 0.6667, 0.1129], ["Ga", 0.3333, 0.1667, 0.1129], ["Ga", 0.5, 0.5, 0.1129], ["Ga", 0.6667, 0.8333, 0.1129], ["Ga", 0.5, 0.0, 0.1129], ["Ga", 0.6667, 0.3333, 0.1129], ["Ga", 0.8333, 0.6667, 0.1129], ["Ga", 0.8333, 0.1667, 0.1129], ["N", 0.1667, 0.6667, 0.1268], ["N", 0.3333, 1.0, 0.1268], ["N", 0.1667, 0.1667, 0.1268], ["N", 0.3333, 0.5, 0.1268], ["N", 0.5, 0.8333, 0.1268], ["N", 0.5, 0.3333, 0.1268], ["N", 0.6667, 0.6667, 0.1268], ["N", 0.8333, 1.0, 0.1268], ["N", 0.6667, 0.1667, 0.1268], ["N", 0.8333, 0.5, 0.1268], ["N", 0.0, 0.8333, 0.1268], ["N", 1.0, 0.3333, 0.1268], ["Ga", 0.1667, 0.6667, 0.1693], ["Ga", 0.3333, 1.0, 0.1693], ["Ga", 0.1667, 0.1667, 0.1693], ["Ga", 0.3333, 0.5, 0.1693], ["Ga", 0.5, 0.8333, 0.1693], ["Ga", 0.5, 0.3333, 0.1693], ["Ga", 0.6667, 0.6667, 0.1693], ["Ga", 0.8333, 1.0, 0.1693], ["Ga", 0.6667, 0.1667, 0.1693], ["Ga", 0.8333, 0.5, 0.1693], ["Ga", 0.0, 0.8333, 0.1693], ["Ga", 1.0, 0.3333, 0.1693], ["N", 0.0, 0.5, 0.1832], ["N", 0.1667, 0.8333, 0.1832], ["N", 0.0, 0.0, 0.1832], ["N", 0.1667, 0.3333, 0.1832], ["N", 0.3333, 0.6667, 0.1832], ["N", 0.3333, 0.1667, 0.1832], ["N", 0.5, 0.5, 0.1832], ["N", 0.6667, 0.8333, 0.1832], ["N", 0.5, 0.0, 0.1832], ["N", 0.6667, 0.3333, 0.1832], ["N", 0.8333, 0.6667, 0.1832], ["N", 0.8333, 0.1667, 0.1832], ["Ga", 0.0, 0.5, 0.2257], ["Ga", 0.1667, 0.8333, 0.2257], ["Ga", 0.0, 0.0, 0.2257], ["Ga", 0.1667, 0.3333, 0.2257], ["Ga", 0.3333, 0.6667, 0.2257], ["Ga", 0.3333, 0.1667, 0.2257], ["Ga", 0.5, 0.5, 0.2257], ["Ga", 0.6667, 0.8333, 0.2257], ["Ga", 0.5, 0.0, 0.2257], ["Ga", 0.6667, 0.3333, 0.2257], ["Ga", 0.8333, 0.6667, 0.2257], ["Ga", 0.8333, 0.1667, 0.2257], ["N", 0.1667, 0.6667, 0.2396], ["N", 0.3333, 1.0, 0.2396], ["N", 0.1667, 0.1667, 0.2396], ["N", 0.3333, 0.5, 0.2396], ["N", 0.5, 0.8333, 0.2396], ["N", 0.5, 0.3333, 0.2396], ["N", 0.6667, 0.6667, 0.2396], ["N", 0.8333, 1.0, 0.2396], ["N", 0.6667, 0.1667, 0.2396], ["N", 0.8333, 0.5, 0.2396], ["N", 0.0, 0.8333, 0.2396], ["N", 1.0, 0.3333, 0.2396], ["H", 0.3333, 1.0, 0.2618], ["H", 0.1667, 0.1667, 0.2618], ["H", 0.3333, 0.5, 0.2618], ["H", 0.5, 0.8333, 0.2618], ["H", 0.6667, 0.6667, 0.2618], ["H", 0.6667, 0.1667, 0.2618], ["H", 0.8333, 0.5, 0.2618], ["H", 0.0, 0.8333, 0.2618], ["H", 1.0, 0.3333, 0.2618], ["O", 0.3091, 0.6623, 0.9606], ["O", 0.2985, 0.5342, 0.9099], ["Y", 0.3798, 0.5208, 0.8693], ["Al", 0.8269, 0.9821, 0.6631], ["O", 0.5655, 0.1546, 0.8245], ["O", 0.0795, 0.1296, 0.7922], ["Y", 0.128, 0.21, 0.7466], ["Y", 0.462, 0.96, 0.7991], ["Y", 0.109, 0.5102, 0.9345], ["Y", 0.1841, 0.1633, 0.6789], ["Y", 0.9391, 0.1023, 0.9386], ["O", 0.0828, 0.6497, 0.9029], ["Y", 0.5649, 0.6937, 0.7989], ["O", 0.702, 0.3261, 0.6466], ["O", 0.968, 0.6885, 0.8496], ["O", 0.7492, 0.0475, 0.9087], ["O", 0.7876, 0.6479, 0.9613], ["O", 0.6577, 0.3343, 0.9596], ["O", 0.185, 0.8607, 0.96], ["O", 0.3465, 0.3402, 0.7711], ["O", 0.1688, 0.3194, 0.8549], ["Y", 0.9845, 0.7512, 0.9371], ["O", 0.9225, 0.3712, 0.8452], ["O", 0.4021, 0.862, 0.897], ["Al", 0.088, 0.4573, 0.7293], ["Y", 0.8018, 0.4977, 0.7421], ["Y", 0.7899, 0.3072, 0.807], ["O", 0.1277, 0.3253, 0.96], ["O", 0.0483, 0.5038, 0.6507], ["O", 0.9007, 0.0942, 0.7401], ["O", 0.952, 0.7158, 0.7205], ["O", 0.1314, 0.8065, 0.6507], ["O", 0.3301, 0.18, 0.9563], ["Y", 0.8851, 0.8806, 0.7356], ["Y", 0.1963, 0.1373, 0.8728], ["Y", 0.4957, 0.1302, 0.7336], ["O", 0.5049, 0.4902, 0.6498], ["O", 0.3485, 0.7222, 0.6489], ["O", 0.8112, 0.6367, 0.9018], ["Y", 0.5386, 0.3358, 0.6745], ["Y", 0.5086, 0.3134, 0.7937], ["Al", 0.6835, 0.1721, 0.6621], ["O", 0.4594, 0.6267, 0.7009], ["O", 0.7585, 0.7599, 0.828], ["O", 0.7392, 0.8718, 0.7717], ["O", 0.3394, 0.5649, 0.8218], ["O", 0.6545, 0.5106, 0.708], ["O", 0.8202, 0.642, 0.6517], ["Y", 0.9591, 0.2357, 0.8741], ["Y", 0.5255, 0.2642, 0.8621], ["O", 0.3424, 0.9262, 0.7123], ["O", 0.3444, 0.2378, 0.8298], ["Y", 0.8757, 0.8122, 0.8706], ["O", 0.7879, 0.8881, 0.6959], ["O", 0.5617, 0.865, 0.823], ["O", 0.4239, 0.3692, 0.8914], ["O", 0.9946, 0.0212, 0.6508], ["Y", 0.1807, 0.9972, 0.8054], ["Y", 0.6462, 0.4862, 0.9312], ["O", 0.352, 0.0745, 0.8837], ["Y", 0.1546, 0.8496, 0.7403], ["O", 0.5727, 0.9858, 0.7518], ["O", 0.8304, 0.1764, 0.9643], ["O", 0.0091, 0.84, 0.7785], ["Y", 0.1671, 0.6115, 0.7966], ["Y", 0.2212, 0.3403, 0.8088], ["Y", 0.8727, 0.9864, 0.8122], ["O", 0.159, 0.3582, 0.7114], ["O", 0.3821, 0.2678, 0.7099], ["O", 0.1967, 0.6246, 0.7114], ["O", 0.8176, 0.1354, 0.6523], ["Y", 0.4124, 0.765, 0.7304], ["Y", 0.2526, 0.5229, 0.6733], ["Y", 0.9733, 0.6138, 0.6772], ["O", 0.6503, 0.5491, 0.7746], ["O", 0.6839, 0.4315, 0.8291], ["O", 0.3403, 0.1424, 0.6522], ["Y", 0.8864, 0.5004, 0.8789], ["O", 0.964, 0.9493, 0.9605], ["O", 0.6893, 0.8412, 0.6449], ["O", 0.6534, 0.293, 0.7638], ["O", 0.5664, 0.7238, 0.8861], ["O", 0.5109, 0.0097, 0.9559], ["O", 0.0773, 0.9079, 0.8992], ["O", 0.1215, 0.429, 0.7672], ["O", 0.6728, 0.3345, 0.8978], ["Y", 0.339, 0.0109, 0.9322], ["O", 0.2743, 0.7741, 0.7671], ["O", 0.7935, 0.1235, 0.7937], ["O", 0.1964, 0.3266, 0.6504], ["O", 0.4443, 0.6417, 0.7606], ["O", 0.0543, 0.9762, 0.8428], ["Y", 0.8457, 0.6412, 0.8085], ["O", 0.99, 0.5609, 0.963], ["Y", 0.458, 0.748, 0.9266], ["Y", 0.7116, 0.2062, 0.9315], ["Y", 0.198, 0.8282, 0.8719], ["O", 0.9353, 0.5275, 0.7854], ["O", 0.6125, 0.1888, 0.6944], ["Y", 0.6121, 0.9223, 0.8688], ["Y", 0.341, 0.9128, 0.6657], ["O", 0.358, 0.0713, 0.7739], ["O", 0.9276, 0.349, 0.9093], ["O", 0.9291, 0.442, 0.7175], ["O", 0.5399, 0.0286, 0.6455], ["O", 0.838, 0.0192, 0.8571], ["O", 0.1008, 0.1966, 0.9067], ["Al", 0.748, 0.0339, 0.7605], ["Y", 0.4708, 0.4864, 0.7354], ["O", 0.1076, 0.0249, 0.723], ["Y", 0.655, 0.6745, 0.6754], ["Y", 0.2988, 0.3428, 0.9334], ["O", 0.2585, 0.8504, 0.8246], ["O", 0.484, 0.5065, 0.9573]]}, "definitions": "The barrier for holes is the channel's valence edge less the insulator's, and that for electrons is the insulator's conduction edge less the channel's. By our own rule, the glass's valence edge passes over one filled level for every 20 anions, which in oxides usually puts it 0.2 to 0.7 eV under the highest, and with nitrogen can put it further. Its conduction edge passes over up to as many empty levels that are spread over fewer than ten atoms.", "run_times": ["r²SCAN and HSE06 on the channel's crystal (4 atoms): 11 s on 16 vCPUs (Intel Xeon).", "melt, quench and vibrations of the glass with PET-MAD, 6 runs (100 atoms): 1,407 to 1,757 s each on 4 vCPUs (AMD EPYC).", "r²SCAN relaxation of the glass in the DFT code, 6 runs (100 atoms): 154 to 314 s each on 16 vCPUs (AMD EPYC).", "levels of the glass in the DFT code, once with HSE06 and twice with dielectric-dependent PBE0, 6 runs (100 atoms): 286 to 358 s each on 16 vCPUs (AMD EPYC, Intel Xeon).", "melt and quench of the insulator on the channel with PET-MAD, 10 runs (282 atoms): 1,292 to 1,798 s each on 16 vCPUs (AMD EPYC, Intel Xeon).", "r²SCAN relaxation of the stack in the DFT code, 10 runs (372 atoms): 326 to 646 s each on 16 vCPUs (AMD EPYC, Intel Xeon)."]}